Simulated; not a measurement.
{"formula": "ScMg2Sn", "space_group": "P4/mmm", "property": "Mössbauer parameters", "of": {"nucleus": "119Sn"}, "method": {"name": "r²SCAN", "program": "dft", "known_error": "In our tests its isomer shifts missed 27 measured ones by 0.12 mm/s on average, and its splittings were typically a quarter off, and too large for tin(II)."}, "notes": ["The parameters are for atoms at rest. Velocities are for the γ ray of 23.87 keV. The splitting has the sign of eQVzz, for the excited level's tabulated quadrupole moment Q of −132 mb (Stone, IAEA, INDC(NDS)-0833, 2021).", "The isomer shift is against CaSnO₃ or SnO₂, from the density at the nucleus by a straight line that is fitted to the measured shifts of 27 sites. How well it ranks similar crystals hasn't been tested.", "Spin–orbit coupling is left out, which can move the gradients at and beside Sn. In our tests it moved some heavy elements' by next to nothing, and Bi's in Bi₂Se₃ by over half."], "values": {"sites": {"Sn": {"isomer_shift_mm_per_s": 1.76, "quadrupole_splitting_mm_per_s": -1.07, "Vzz_1e21_V_per_m2": 12.9, "asymmetry": 0, "Vzz_axis": "along c"}}}, "structure": {"cell": {"a": 4.357, "c": 4.566}, "sites": [["Sc", "1a", 0, 0, 0], ["Mg", "2e", 0, 0.5, 0.5], ["Sn", "1c", 0.5, 0.5, 0]], "relaxed_in": "r²SCAN", "starting_structure": "a calculated one from the Open Quantum Materials Database"}, "ground_state": {"method": "r²SCAN", "program": "dft", "energy_above_hull_meV_per_atom": 0, "magnetic_order": "none"}, "notes_on_the_results": {"notes": ["By Löwdin's projections, Sn's valence shell holds 1.60 s and 3.93 p electrons, of which the p orbital along the axis of Vzz holds 1.29 electrons, and the two across it 1.32 each on average. These counts move charge from anions to cations, so they compare only between sites with like neighbours, and to about 0.03 electron. In our tests an imbalance of under 0.2 electron followed the gradient poorly. In a few test crystals an s electron was worth about +3.6 mm/s of shift, and a p electron −0.4."]}, "run_times": {"this_property": ["r²SCAN single point with electric field gradients (4 atoms, 11,016 k-points): 16 s on 16 vCPUs (AMD EPYC).", "r²SCAN single point with electric field gradients (4 atoms, 4,394 k-points): 22 s on 4 vCPUs (AMD EPYC).", "r²SCAN single point (4 atoms, 2,420 k-points): 19 s on 4 vCPUs (AMD EPYC).", "Together these used 7.0 vCPU-minutes."]}}